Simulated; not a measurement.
{"stack_from_the_bottom_up": "Cu(111) | 4 atomic planes of W(110) | Cu(111)", "subject": "The electrical resistance and the adhesion of a thin crystalline layer between two conductors, as at the floor of a via in a chip's wiring.", "series": ["Conductors on both sides of 4 atomic planes of W(110) (what changes is the conductor, and with it the match of the lattices)", "Films of W(110) between two crystals of Cu(111) (what changes is the film's thickness)", "Liners between two crystals of Cu(111) (what changes is the liner, which is one sheet, a film of about 1 nm, or a few such films)"], "method": {"structure": "Plane-wave PAW r²SCAN in our DFT code, at 0 K, with a smooth cutoff centred on 450 eV and no spin–orbit coupling. The slab has 118 atoms and 50 Å², with vacuum beyond it and a dipole correction. Its crystals share one plane lattice, at which each bulk was relaxed along the normal. Each lead's outer planes keep that bulk's spacing, and the upper ones move as one block. The rest was relaxed with 16 k-points in the plane and 0.2 eV of Gaussian smearing, without spin.", "search": "The learned potentials PET-MAD-XS and PET-MAD proposed forms, in 360 relaxations and short anneals. Those varied each crystal's translation and twin, and the number of each lead's atoms at its face (by whole formula units), which come from or go to its bulk. 2 of 2 independent searches ended within 0.01 J/m² of PET-MAD's lowest. r²SCAN relaxed 4 forms, and the lowest that kept both leads' crystals whole is given. The faces, their terminations and orientation, and the repeat were chosen, and not searched. The interfaces were kept sharp, so mixing and reaction weren't tried.", "resistance": "Landauer transmission at zero bias between two semi-infinite perfect crystals, from plane-wave PAW DFT in our DFT code, in r²SCAN, PBEsol and LAK (the meta-GGA of Lebeda, Aschebrock and Kümmel), all on one structure. The junction's potential comes from a slab of 208 atoms, with about 15 Å or more of each crystal, k-points that span 38 Å or more, a Gaussian smearing of 0.1 eV and no search for lower electronic states. Each crystal's potential comes from a bulk run of its own. The plane waves fade out smoothly around 450 eV in r²SCAN, 360 eV in PBEsol and 570 eV in LAK. The conductance per area, G, is averaged over the electrons' energies at 300 K, with the atoms at rest, and is summed over 90 inequivalent k-points in r²SCAN, on a fixed mesh of 22×8. With G₁ and G₂ the perfect crystals' ballistic conductances, the specific resistance is 1/G − (1/G₁ + 1/G₂)/2, a formula that takes the arriving electrons' directions to be randomised. 1 fΩ m² is 10⁻¹⁵ Ω m².", "adhesion": "The work of adhesion parts two materials. A bare lead is left with a perfect, pure face, for which any atoms come from or go to its bulk, and a film stays on its other side. The stack has the same layers from both ends, so only its upper side was parted. Each half keeps the stack's plane lattice, and was shaken and relaxed by r²SCAN, with no search for reconstructions. The energies are single points with 36 k-points and 0.15 eV of smearing, extrapolated to none, each with a search for lower electronic states, which tries other magnetic orders in r²SCAN only. PBEsol and RPBE use r²SCAN's structures, scaled evenly to their own mean volume of the two leads."}, "checks_and_errors": {"resistance": "This method missed its lab check. On sharp joins of 27 pairs of elemental metals, the main method differed from the resistances measured in cold, mostly sputtered multilayers by a factor of 1.8 on average, with 16 too high, and several off by over threefold. A magnet counted by a quarter of the sum of its two spins' resistances. Without the 4 pairs that mix most in those samples the mean factor was 1.6. Where two pairs' measurements differ by over 75%, it ordered them rightly 83% of the time. Through a layer of h-BN it was many orders of magnitude under the one measurement, whose transferred sheet may not have been in clean contact. We found no usable measurement for a conducting liner, a residue or a compound's join. As a second code, SIESTA with TBtrans repeated 88 of our smaller junctions in PBEsol, on the same structures and by the same formula. Of those, 53 had a liner or residue, and 81 were drawn at random. It gave no result on 2 more. It hadn't finished 2 more. Our DFT code's whole resistance differed from SIESTA's by a median 1.9%, and by at most 17%.", "adhesion": "Works of adhesion missed our lab check, on 12 similar pairs, nearly all with Cu. Clean cells at 0 K differed from the measurements, most of which were made hot, by 99% of their size on average (10 too high).", "our_tests_of_these_stacks": "In 12 stacks, longer leads with refined k-points moved the resistance by under 4%, but by 9% through graphene. In eight, denser k-points moved the work by under 1%. Relaxing 4 Å more of each lead moved the work by up to 3%, and the resistance by up to 4% in six joins and by 5, 9 and 21% through three crystalline films. In 11 such stacks drawn at random, a search of twice the effort from another seed found a form over 0.01 J/m² lower once, by 0.08 J/m². The match matters more: Mo(001) | TiN(001) | Mo(001) had about three times the resistance and twice the adhesion with Mo[100] along TiN[110], atom for atom, as with their cube axes aligned, at 8:9 cells.", "limits": "The film has no vacancies or grain boundaries, and its atoms are at rest, so it lacks a real film's own resistivity, and its resistance needn't rise with its thickness. A real liner is often amorphous, off its formula or oxidised. A small repeat has no widely spaced misfit dislocations, and fixes the crystals' orientation and strain."}, "layers_in_r²SCAN": {"lower Cu": {"crystal": "fcc", "surface_cells": 9, "principal_strains_in_the_plane_percent": [0.8, -0.8], "strain_along_the_normal_percent": 0.0}, "W": {"crystal": "bcc", "surface_cells": 7, "principal_strains_in_the_plane_percent": [1.7, -1.5], "height_from_its_lowest_atom_to_its_highest_A": 6.7, "mean_and_largest_distance_of_an_atom_from_its_crystal's_site_A": [0.02, 0.05], "least_angle_between_its_closest_rows_and_those_of_the_crystal_below_deg": 7}, "upper Cu": {"crystal": "fcc", "surface_cells": 9, "principal_strains_in_the_plane_percent": [0.8, -0.8], "strain_along_the_normal_percent": 0.0, "least_angle_between_its_closest_rows_and_those_of_the_crystal_below_deg": 7, "orientation": "the lower lead's, turned by 180° about the normal"}, "atoms_added_to_the_lower_and_the_upper_lead's_perfect_face": [0, 0]}, "resistance": {"by_method": {"r²SCAN": {"specific_resistance_fOhm_m2": 2.45, "conductance_per_fOhm_m2": 0.2983, "perfect_crystal's_ballistic_conductance_per_fOhm_m2": 1.11, "percent_of_channels_reflected": 73.2, "change_in_the_resistance_on_every_other_k_point_percent": -2.1}, "PBEsol": {"specific_resistance_fOhm_m2": 2.19, "conductance_per_fOhm_m2": 0.3233, "perfect_crystal's_ballistic_conductance_per_fOhm_m2": 1.11, "percent_of_channels_reflected": 71.0, "change_in_the_resistance_on_every_other_k_point_percent": -0.5}, "LAK": {"specific_resistance_fOhm_m2": 2.83, "conductance_per_fOhm_m2": 0.2681, "perfect_crystal's_ballistic_conductance_per_fOhm_m2": 1.11, "percent_of_channels_reflected": 75.9, "change_in_the_resistance_on_every_other_k_point_percent": -4.5}}, "range_across_methods_as_percent_of_their_mean": 25.6, "what_it_adds_to_a_via_of_10_by_10_nm_in_r²SCAN_ohm": 24.5}, "adhesion": {"W | upper Cu": {"work_of_adhesion_J_m2": {"r²SCAN": 3.83, "PBEsol": 4.04, "RPBE": 3.09}, "work_functions_of_the_parted_faces_in_r²SCAN_eV": {"lower half": 4.86, "upper half": 4.84}}}, "other_low_forms": [{"upper_lead's_orientation": "turned by 180° about the normal from the given form's", "r²SCAN_energy_over_the_given_form_J_m2": 0.016, "r²SCAN_specific_resistance_fOhm_m2": 2.42}], "bonds_and_charges_in_r²SCAN": {"lower Cu | W": {"spacing_of_the_two_first_layers_A": 2.24, "their_ranges_of_heights_A": [0.1, 0.02], "pairs_of_the_two_materials": {"Cu-W": {"shortest_A": 2.61, "within_3.32_A": {"per_nm2": 50.2, "mean_A": 2.78}}}, "atoms_at_the_interface": {"lower Cu": {"Cu": {"atoms": 9, "mean_bader_charge_e": -0.11}}, "W": {"W": {"atoms": 7, "mean_bader_charge_e": 0.14}}}}, "W | upper Cu": {"spacing_of_the_two_first_layers_A": 2.24, "their_ranges_of_heights_A": [0.02, 0.1], "pairs_of_the_two_materials": {"W-Cu": {"shortest_A": 2.61, "within_3.32_A": {"per_nm2": 50.2, "mean_A": 2.78}}}, "atoms_at_the_interface": {"W": {"W": {"atoms": 7, "mean_bader_charge_e": 0.14}}, "upper Cu": {"Cu": {"atoms": 9, "mean_bader_charge_e": -0.11}}}}, "the leads' deeper relaxed planes": {"lower Cu": {"Cu": {"atoms": 18, "mean_bader_charge_e": 0.0}}, "upper Cu": {"Cu": {"atoms": 18, "mean_bader_charge_e": 0.0}}}, "net_bader_charge_e_per_nm2": {"lower Cu": -2.2, "W": 4.3, "upper Cu": -2.2}}, "structure": {"about": "The relaxed slab. Its first 18 atoms and its next 18 are perfect crystal, which the lower and the upper lead continue.", "cell_A": [[4.4134, 0.0, 0.0], [-2.2067, 11.2823, 0.0], [0.0, 0.0, 41.0]], "atoms_A": [["Cu", 1.394, 5.014, 8.565], ["Cu", 1.394, 7.522, 8.565], ["Cu", 1.394, 10.029, 8.565], ["Cu", 3.601, 1.254, 8.565], ["Cu", 3.601, 3.761, 8.565], ["Cu", -0.812, 6.268, 8.565], ["Cu", -0.812, 8.775, 8.565], ["Cu", 1.394, 0.0, 8.565], ["Cu", 1.394, 2.507, 8.565], ["Cu", 0.64, 6.268, 6.5], ["Cu", 0.64, 8.775, 6.5], ["Cu", 2.846, 0.0, 6.5], ["Cu", 2.846, 2.507, 6.5], ["Cu", 2.846, 5.014, 6.5], ["Cu", 2.846, 7.522, 6.5], ["Cu", -1.567, 10.029, 6.5], ["Cu", 0.64, 1.254, 6.5], ["Cu", 0.64, 3.761, 6.5], ["Cu", 1.395, 6.275, 32.15], ["Cu", 1.395, 3.768, 32.15], ["Cu", 1.395, 1.261, 32.15], ["Cu", -0.812, 10.036, 32.15], ["Cu", -0.812, 7.529, 32.15], ["Cu", -0.812, 5.022, 32.15], ["Cu", 3.602, 2.515, 32.15], ["Cu", 3.602, 0.007, 32.15], ["Cu", 1.395, 8.782, 32.15], ["Cu", 0.64, 7.529, 34.215], ["Cu", 0.64, 5.022, 34.215], ["Cu", 0.64, 2.515, 34.215], ["Cu", 0.64, 0.007, 34.215], ["Cu", -1.566, 8.782, 34.215], ["Cu", 2.847, 6.275, 34.215], ["Cu", 2.847, 3.768, 34.215], ["Cu", 2.847, 1.261, 34.215], ["Cu", 0.64, 10.036, 34.215], ["Cu", 3.734, 1.289, 14.741], ["Cu", 3.403, 3.78, 14.799], ["Cu", -0.984, 6.301, 14.784], ["Cu", -0.645, 8.787, 14.752], ["Cu", 1.648, 0.035, 14.798], ["Cu", 1.352, 2.533, 14.736], ["Cu", 1.14, 5.043, 14.832], ["Cu", 1.39, 7.544, 14.729], ["Cu", 1.663, 10.045, 14.807], ["Cu", 2.876, 2.505, 12.686], ["Cu", 2.812, 5.031, 12.712], ["Cu", 2.888, 7.559, 12.678], ["Cu", -1.449, 10.052, 12.688], ["Cu", 0.724, 1.247, 12.674], ["Cu", 0.62, 3.771, 12.704], ["Cu", 0.628, 6.292, 12.7], ["Cu", 0.732, 8.813, 12.67], ["Cu", 2.961, 0.004, 12.687], ["Cu", 2.131, 3.771, 10.635], ["Cu", 2.131, 6.28, 10.633], ["Cu", 2.154, 8.792, 10.612], ["Cu", 4.366, 0.007, 10.614], ["Cu", -0.063, 2.515, 10.626], ["Cu", -0.081, 5.026, 10.636], ["Cu", -0.063, 7.537, 10.621], ["Cu", -0.049, 10.043, 10.613], ["Cu", 2.156, 1.259, 10.616], ["W", 2.549, 5.08, 17.03], ["W", 0.326, 6.694, 17.015], ["W", 2.501, 8.304, 17.007], ["W", 0.271, 9.914, 17.019], ["W", 0.274, 0.244, 17.017], ["W", 2.508, 1.855, 17.007], ["W", 0.332, 3.466, 17.021], ["W", 2.524, 3.467, 19.239], ["W", 0.323, 5.08, 19.24], ["W", 2.522, 6.693, 19.237], ["W", 0.301, 8.304, 19.235], ["W", -1.917, 9.915, 19.237], ["W", 2.497, 0.245, 19.238], ["W", 0.303, 1.855, 19.237], ["W", 2.51, 1.856, 21.478], ["W", 0.317, 3.467, 21.476], ["W", 2.529, 5.08, 21.475], ["W", 0.315, 6.693, 21.478], ["W", 2.507, 8.304, 21.479], ["W", 0.29, 9.915, 21.478], ["W", 0.291, 0.245, 21.477], ["W", 2.481, 0.245, 23.698], ["W", 0.301, 1.855, 23.708], ["W", 2.538, 3.466, 23.695], ["W", 0.342, 5.08, 23.685], ["W", 2.534, 6.694, 23.699], ["W", 0.295, 8.304, 23.708], ["W", -1.935, 9.915, 23.696], ["Cu", 3.562, 2.541, 25.98], ["Cu", 3.857, 0.042, 25.915], ["Cu", 1.559, 8.795, 25.964], ["Cu", 1.22, 6.309, 25.929], ["Cu", 1.199, 3.788, 25.918], ["Cu", 1.531, 1.297, 25.973], ["Cu", -0.544, 10.052, 25.908], ["Cu", -0.82, 7.552, 25.985], ["Cu", 3.347, 5.05, 25.883], ["Cu", 2.828, 3.779, 28.011], ["Cu", 2.932, 1.254, 28.041], ["Cu", 0.758, 10.06, 28.027], ["Cu", 0.681, 7.566, 28.036], ["Cu", 0.606, 5.038, 28.003], ["Cu", 0.671, 2.513, 28.029], ["Cu", 0.755, 0.012, 28.028], ["Cu", -1.475, 8.82, 28.044], ["Cu", 2.834, 6.299, 28.015], ["Cu", 2.127, 5.033, 30.079], ["Cu", 2.145, 2.522, 30.09], ["Cu", 2.159, 0.015, 30.101], ["Cu", -0.052, 8.8, 30.102], ["Cu", -0.075, 6.288, 30.082], ["Cu", -0.075, 3.778, 30.08], ["Cu", -0.05, 1.266, 30.099], ["Cu", 2.159, 10.05, 30.102], ["Cu", 2.144, 7.544, 30.094]]}, "run_times": ["r²SCAN relaxation of a bulk crystal, in our DFT code, 2 runs (1 atoms): 5 s each on 8 vCPUs (AMD EPYC).", "r²SCAN relaxation of the bulk crystals on their common plane lattice, in our DFT code (1 atoms): 73 s on 16 vCPUs (Intel Xeon).", "search for the stack's forms with the learned potentials PET-MAD-XS and PET-MAD, 2 runs (118 atoms): 378 to 408 s each on 16 vCPUs (AMD EPYC, Intel Xeon).", "r²SCAN relaxation of the stack, in our DFT code, 4 runs (116 to 118 atoms): 409 to 785 s each on 16 vCPUs (AMD EPYC 9755, Intel Xeon, Intel Xeon 6975P-C).", "r²SCAN single point of a strained bulk crystal, in our DFT code (1 atoms): 26 s on 16 vCPUs (AMD EPYC).", "r²SCAN single point, in our DFT code, 2 runs (118 atoms): 1,554 to 3,410 s each on 32 vCPUs (AMD EPYC 9755, Intel Xeon).", "r²SCAN relaxation of one of the parted halves, in our DFT code, 2 runs (45 to 73 atoms): 111 to 174 s each on 16 vCPUs (AMD EPYC, Intel Xeon Platinum 8488C).", "r²SCAN single point, in our DFT code, 2 runs (45 to 73 atoms): 545 to 1,243 s each on 16 vCPUs (AMD EPYC, AMD EPYC 9R45).", "PBEsol relaxation of a bulk crystal, in our DFT code (1 atoms): 5 s on 8 vCPUs (AMD EPYC).", "PBEsol single point, in our DFT code, 2 runs (45 to 73 atoms): 379 to 1,135 s each on 16 vCPUs (AMD EPYC 9755, Intel Xeon 6975P-C).", "RPBE relaxation of a bulk crystal, in our DFT code (1 atoms): 5 s on 8 vCPUs (AMD EPYC).", "RPBE single point, in our DFT code, 2 runs (45 to 73 atoms): 297 to 990 s each on 16 vCPUs (AMD EPYC, AMD EPYC 9755).", "PBEsol single point, in our DFT code (118 atoms): 38 s on one H100.", "RPBE single point, in our DFT code (118 atoms): 44 s on one H100.", "r²SCAN transmission in our DFT code, 2 runs (208 atoms): 111 to 117 s each on one H100.", "PBEsol transmission in our DFT code (208 atoms): 95 s on one H100.", "LAK transmission in our DFT code (208 atoms): 154 s on one H100."]}